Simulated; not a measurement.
{"formula": "KAuSe", "space_group": "Cmcm", "property": "electric field gradients and quadrupole couplings", "method": {"name": "r²SCAN+rVV10", "program": "dft", "known_error": "These runs use's own PAW data, which differ from the ground state's."}, "notes": ["The gradients are for atoms at rest. Vzz is the tensor's principal value of largest size. A coupling is the size of eQVzz/h, for the isotope's tabulated quadrupole moment Q (Stone, IAEA, INDC(NDS)-0833, 2021).", "Spin–orbit coupling is left out, which can move the gradients at and beside Au. In our tests it moved some heavy elements' by next to nothing, and Bi's in Bi₂Se₃ by over half.", "The remaining notes are on the crystal's structure and ground state.", "The gap in r²SCAN+rVV10 is typically 20 to 30% too narrow, by our tests.", "With spin–orbit coupling a gap in r²SCAN+rVV10 is usually too narrow, so it needn't be nearer the real one than the gap without."], "values": {"sites": {"K": {"Vzz_1e21_V_per_m2": -2.27, "asymmetry": 0.7, "isotope": "39K", "quadrupole_coupling_size_MHz": 3.3, "highest_NQR_line_MHz": 1.78}, "Au": {"Vzz_1e21_V_per_m2": -47.6, "asymmetry": 0.09, "Vzz_axis": "towards a neighbouring Se", "isotope": "197Au", "quadrupole_coupling_size_MHz": 629, "highest_NQR_line_MHz": 315}, "Se": {"Vzz_1e21_V_per_m2": -27.2, "asymmetry": 0.01}}}, "structure": {"cell": {"a": 6.413, "b": 8.099, "c": 6.593}, "sites": [["K", "4c", 0, 0.3641, 0.25], ["Au", "4a", 0, 0, 0], ["Se", "4c", 0, 0.7785, 0.25]], "relaxed_in": "r²SCAN+rVV10", "starting_structure": "a measured one from the Crystallography Open Database"}, "ground_state": {"method": "r²SCAN+rVV10", "program": "dft", "energy_above_hull_meV_per_atom": 0, "magnetic_order": "none"}, "notes_on_the_results": {"notes": ["Among the atoms of Au, Vzz lies along 2 different directions.", "By Löwdin's projections in the DFT code, Au's d orbitals hold 9.74 electrons, and dxy + dx²−y² − (dxz + dyz)/2 − dz² is +0.22, with z along the axis of Vzz. These counts move charge from anions to cations, so they compare only between sites with like neighbours, and to about 0.03 electron. A positive imbalance makes Vzz more positive, but uneven p orbitals, which aren't counted, often outweigh it.", "The gradient at Au is less sure than the known error says. Those of linear gold(I) were 11 to 38% too small, and those of square-planar gold(III) up to 1.9 mm/s off, most of all where the measured one is near zero."]}, "run_times": {"this_property": ["r²SCAN+rVV10 single point with electric field gradients (6 atoms, 216 k-points): 11 s on 4 vCPUs (Intel Xeon).", "r²SCAN+rVV10 single point (6 atoms, 216 k-points): 15 s on 4 vCPUs (AMD EPYC).", "Together these used 1.7 vCPU-minutes."]}}